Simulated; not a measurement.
{"formula": "Eu(HF2)2", "space_group": "Fddd", "property": "Mössbauer parameters", "of": {"nucleus": "151Eu"}, "method": {"name": "r²SCAN", "program": "dft", "known_error": "In our tests its isomer shifts missed 26 measured ones by 1.3 mm/s on average, of a range of 14."}, "notes": ["The parameters are for atoms at rest. Velocities are for the γ ray of 21.54 keV. The coupling is eQVzz, for the ground level's tabulated quadrupole moment Q of +903 mb (Stone, IAEA, INDC(NDS)-0833, 2021).", "The isomer shift is against EuF₃, from the density at the nucleus by a straight line that is fitted to the measured shifts of 26 sites. It spreads the shifts of Eu(II) about half as widely again as they are measured. For Eu(III) it has held only in oxides and a fluoride. Beside Cl and Br, r²SCAN left that ion partly divalent, and its shift 4 mm/s too low. We haven't compared this nucleus's calculated couplings with measured ones.", "Spin–orbit coupling is left out, which can move the gradients at and beside Eu. In our tests it moved some heavy elements' by next to nothing, and Bi's in Bi₂Se₃ by over half.", "The gradients are those of the magnetic state, whose order, uneven filling of the orbitals or slight distortion can give a site a gradient or an asymmetry that the structure's symmetry forbids.", "The remaining notes are on the crystal's structure and ground state.", "r²SCAN can make the volume of a compound of divalent Eu 5% too small.", "Going by its formulas, the lowest mixture of competing phases holds more trivalent Eu than the crystal does. r²SCAN binds that ion too weakly, and so puts the crystal too low against that mixture, by up to about 40 meV per atom.", "r²SCAN puts europium's filled 4f states too high, so the real gap may be much wider than r²SCAN's.", "r²SCAN can choose the wrong magnetic order, or give one to a crystal that really has none."], "caution": "The crystal's structure or ground state is in some doubt; see the notes after the results.", "structure": {"origin_choice": 2, "cell": {"a": 5.718, "b": 10.765, "c": 11.269}, "sites": [["Eu", "8a", 0.125, 0.125, 0.125], ["H", "16g", 0.125, 0.125, 0.5027], ["F", "32h", 0.0284, 0.3079, 0.9959]], "relaxed_in": "r²SCAN", "starting_structure": "a calculated one, made by putting other elements into a structure from the Materials Project or the Crystallography Open Database and relaxing it with the learned potential PET-OMat"}, "values": {"sites": {"Eu": {"isomer_shift_mm_per_s": -15.6, "quadrupole_coupling_mm_per_s": 4.95, "Vzz_1e21_V_per_m2": 3.94, "asymmetry": 0.07, "Vzz_axis": "along c"}}}, "ground_state": {"method": "r²SCAN", "program": "dft", "energy_above_hull_meV_per_atom": 79, "magnetic_order": "ferromagnetic", "kind_of_order_is_decided_in_this_method": false}, "notes_on_the_results": {"notes": ["No hyperfine field is given, since in our tests at Eu and Gd its contact part was 3 to 8 times the whole measured field.", "The remaining notes are on the crystal's structure and ground state.", "The magnetic order is undecided, since the lowest states are too close to rank with confidence.", "The gap depends on the order: in r²SCAN and on the same k-points, another state, with opposed spins and no net moment, has a gap that is 0.16 eV wider."]}, "run_times": {"this_property": ["r²SCAN single point with electric field gradients (14 atoms, 240 k-points, spin-polarised): 21 s on 16 vCPUs (Intel Xeon)."]}}